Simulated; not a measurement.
{"defect": "interstitial O", "place": "0.3 Å into the 4H-SiC from interface 1, the Si face, (0001), of 4H-SiC under SiO₂", "stack": "SiO₂ on the polar faces of 4H-SiC", "series": ["interstitial O in a stack of SiO₂ on the polar faces of 4H-SiC, by its depth at interface 1, the Si face, (0001), of 4H-SiC under SiO₂"], "model": "The clean cell has 282 atoms and is 11.1 × 11.1 Å in the plane. It repeats 15 Å of 4H-SiC and 11 Å of amorphous SiO₂, with no vacuum. In the plane the 4H-SiC has r²SCAN's lattice constant (a = 3.078 Å). The film is one small, fully bonded network of about 2.2 g/cm³, which stands in for the glass. Interface 1 has 11 Si–O bonds to the film, with one C adatom on three Si. Interface 2 has eight C–Si and three C–O bonds to the film. The cell is one of 48 networks that were annealed by switching bonds under a model of springs, with eight H atoms on chosen sorts of site. The learned potential PET-MAD relaxed the lowest, and r²SCAN chose among eight for a low energy, a clean gap, a small field in the channel and a usual density. The cell was aged until 47 anneals and pushes with PET-MAD proposed nothing that r²SCAN put 0.01 eV lower. r²SCAN then relaxed its atoms and its period. A real interface has many local structures, and this is only one.", "method": "Plane-wave PAW DFT in our DFT code, with waves that fade out about a cutoff of 510 eV and end at 561, the one k-point (¼, ¼, ¼) and 0.01 eV of Gaussian smearing. The meta-GGA r²SCAN and the screened hybrid HSE06 each relaxed all the atoms, at a fixed lattice. The learned potential PET-MAD, which knows no charge, relaxed 74 starts near this site and proposed 24 forms. Rough neutral single points, and then the relaxed states' orbitals, suggested which charges could be stable with the Fermi level between about -1.6 and 4.7 eV on HSE06's scale below. No charge past ±4 was tried, nor past ±2 in a cell that differs from the clean one only by an O atom or an added H. r²SCAN relaxed the likeliest forms, and some that were built by rule, with the charge +1, 0, −1 or −2. In each charge that it held, it also relaxed any new form among the lowest two that another learned potential found from those forms and 32 or more distortions. That search had two rounds, whose starts and forms are counted together, repeats included. The second had more and other distortions, and handed up to twice as many forms to r²SCAN. HSE06 relaxed the lowest of them and further starts, with the charge +1, 0, −1 or −2. Each charge's lowest state was then solved again, in every functional, with a free spin and a search for lower electronic states. A charge counts only if it stays at the defect. Its periodic images are removed by this study's own solution of Komsa and Pasquarello's model, with a Gaussian charge and a fitted dipole between layers of calculated permittivity, lined up at the far atoms. As a check, HSE06 relaxed each state again in a cell of twice the area, without that search. A layer's band edges are calculated apart, in the same functional on a k-mesh, and lined up by the potential at its inner atoms. They are the bulk material's, and lack a thin layer's confinement, though a monolayer's are those of the lone sheet. A crystal's have r²SCAN's shift from spin–orbit coupling, which nothing else has, and a glass's lie in the tails of its bands. No energy has vibrations or temperature.", "known_errors": "Against 10 measured levels of dangling bonds at Si and SiC under SiO₂, HSE06 was 0.58 eV off on average (28% of the gap). That failed our check, as it did no better between like cases than predicting no change. On Si its +1/0 levels were on average 0.31 eV too low (28%), and its 0/−1 levels 0.13 eV too high (12%). On SiC those of a C adatom over a second-layer C, which may not be the measured centre, were 2.01 eV too high (62%). On the hollow site, which was tried afterwards, its +1/0 level was 0.43 eV too low (13%), and its 0/−1 level 0.92 eV too high (28%). Against 46 measured levels of main-group defects in bulk crystals, placed in the middle of such stacks' channels, HSE06 gave a value for 43, and was 0.13 eV off on average (7% of the gap). That missed our marks, but beat predicting no change between like cases. Against 24 measured levels of transition metals placed likewise, HSE06 was 0.18 eV off on average (13% of the gap). That passed our check. Against 9 measured levels in insulators, which are less surely assigned, HSE06 gave a value for 7, and was 0.54 eV off on average (8% of the insulator's calculated gap), mostly too low. That missed our marks, but beat predicting no change between like cases. Against 36 measured valence offsets at insulators, HSE06 was 0.73 eV off on average (36% of their size), mostly too low. That missed our marks, but beat predicting no change between like cases. HSE06's isotropic hyperfine couplings were a median of 22% from 9 measured ones. That missed our marks, but beat predicting no change between like cases. This stack's HSE06 barrier for holes from 4H-SiC into amorphous SiO₂, at its (0001) face, is 0.64 eV (23%) under the median of 4 laboratories' measurements, which span 1.1 eV. This stack's HSE06 barrier for electrons from the valence edge of 4H-SiC into amorphous SiO₂, at its (0001) face, is 0.72 eV (12%) under one laboratory's measurement. A 4×4 k-mesh moved r²SCAN's formation energies of seven defects by up to 0.03 eV (about 1%) in a stack on Si that is 12 Å wide, and a Si vacancy's by 0.18 eV (about 5%) in one of 11 Å. The search for forms had one round unless the method says two, and it can miss a lower one, above all in a glass. After one round, a harder search put some charge over 0.1 eV lower in r²SCAN in 18 of 70 random defects, by 0.55 eV on average (19% of those formation energies) and up to 1.3. After two, a third round did so in 8 of 50 others, by 0.47 eV on average (23% of those formation energies) and up to 1.0. A state with fewer than two unpaired electrons had our DFT code's light search for lower electronic states, and its standard one lowered none of 180 such states. In 139 defects, VASP's r²SCAN levels on the same structures differed by 0.02 eV on average (0.8% of the first layer's HSE06 gap).", "notes": ["In charge −1 it lies 2.5 Å into the 4H-SiC from interface 1, the Si face, (0001), of 4H-SiC under SiO₂.", "In charge −2 it lies 2.6 Å into the 4H-SiC from interface 1, the Si face, (0001), of 4H-SiC under SiO₂.", "At a level outside the gap of 4H-SiC, one of the two charges would in time give its carrier to those bands. It stays at the defect here, since this thin cell's gap is wider or its own atoms hold it."], "conventions": "Edges, levels and orbitals count from each functional's own valence edge of 4H-SiC, where that layer comes nearest to the defect. A formation energy has the Fermi level there, and exchanges atoms with O₂ molecules. Atoms keep their numbers in the clean stack. The near atoms' places count from the defect's centre, with z across the layers. Each is at its periodic image nearest that, so a bond may cross the cell's edge. An IAO charge is an atom's charge in our DFT code's intrinsic atomic orbitals. A distortion includes any shift of whole layers against each other, which so small a cell can exaggerate.", "band_edges_eV": {"HSE06": {"4H-SiC": {"valence": 0.0, "conduction": 3.13}, "amorphous SiO₂": {"valence": -2.18, "conduction": 5.29}}, "HISS": {"4H-SiC": {"valence": 0.0, "conduction": 3.67}, "amorphous SiO₂": {"valence": -2.56, "conduction": 5.98}}, "TASK": {"4H-SiC": {"valence": 0.0, "conduction": 2.96}, "amorphous SiO₂": {"valence": -2.03, "conduction": 6.47}}, "r²SCAN": {"4H-SiC": {"valence": 0.0, "conduction": 2.6}, "amorphous SiO₂": {"valence": -1.77, "conduction": 4.6}}, "G₀W₀ from HSE06, in the bulk crystal, on HSE06's scale, with no like correction to the defect's levels": {"known_error": "G₀W₀'s edges aren't shown to be better than the hybrids'. It has no vertex terms or vibrations, its gap of Si is 1.41 eV, or 26% over the 1.12 measured at room temperature, and a start from r²SCAN made seven crystals' gaps 6 to 15% narrower.", "4H-SiC": {"valence": -0.68, "conduction": 3.01}}}, "lowest held charges as the Fermi level rises through the gap of 4H-SiC": {"HSE06": ["0"], "HISS": ["0"], "TASK": ["0"], "r²SCAN": ["0"]}, "charge_transition_levels": [{"charges": "0/−1", "eV": {"HSE06": 6.09, "HISS": 6.81, "TASK": 5.84, "r²SCAN": 5.46}, "against 4H-SiC": {"over the conduction edge": ["HSE06", "HISS", "TASK", "r²SCAN"]}, "in_HSE06": {"both_charges_can_be_the_lowest": false, "mass_weighted_distortion_angstrom_root_u": 17.4, "note": "The two charges differ in their bonds, so the distortion and any relaxation energy include that rebonding, which may have a barrier.", "from the edges of 4H-SiC, eV": {"over_valence": 6.09, "under_conduction": -2.96}, "from the edges of amorphous SiO₂, eV": {"over_valence": 8.27, "under_conduction": -0.8}, "eV in a cell of twice the area": 6.18}}, {"charges": "0/−2", "eV": {"HSE06": 3.57, "HISS": 4.06, "TASK": 3.29, "r²SCAN": 3.11}, "against 4H-SiC": {"over the conduction edge": ["HSE06", "HISS", "TASK", "r²SCAN"]}, "in_HSE06": {"both_charges_can_be_the_lowest": true, "mass_weighted_distortion_angstrom_root_u": 17.1, "note": "The two charges differ in their bonds, so the distortion and any relaxation energy include that rebonding, which may have a barrier.", "from the edges of 4H-SiC, eV": {"over_valence": 3.57, "under_conduction": -0.44}, "from the edges of amorphous SiO₂, eV": {"over_valence": 5.76, "under_conduction": 1.71}, "eV in a cell of twice the area": 3.63}}, {"charges": "−1/−2", "eV": {"HSE06": 1.06, "HISS": 1.3, "TASK": 0.74, "r²SCAN": 0.77}, "against 4H-SiC": {"in the gap": ["HSE06", "HISS", "TASK", "r²SCAN"]}, "in_HSE06": {"both_charges_can_be_the_lowest": false, "mass_weighted_distortion_angstrom_root_u": 1.9, "from the edges of 4H-SiC, eV": {"over_valence": 1.06, "under_conduction": 2.08}, "from the edges of amorphous SiO₂, eV": {"over_valence": 3.24, "under_conduction": 4.23}, "at the fixed atoms of charge −1": {"vertical_level_eV": 2.15, "relaxation_energy_eV": 1.09}, "eV in a cell of twice the area": 1.08}}], "U = E(q+1) + E(q−1) − 2E(q), in eV, by q": {"−1": {"HSE06": -5.03, "HISS": -5.51, "TASK": -5.1, "r²SCAN": -4.68}}, "charge_states": [{"charge": "0", "formation_energy_eV": {"HSE06": -0.71, "HISS": -1.01, "r²SCAN": -0.77}, "in_HSE06": {"net_spin_moment_mu_B": 0, "atoms": [{"atom": "O283", "bonds_angstrom": {"C162": 1.437, "Si174": 1.59}, "bond_angles_degrees": [126.3], "iao_charge": -0.65}, {"atom": "C162", "bonds_angstrom": {"O283": 1.437, "Si167": 1.862, "Si169": 1.866, "Si147": 1.91}, "bond_angles_degrees": [92.1, 93.6, 111.4, 111.7, 118.8, 128.1], "iao_charge": -0.65, "iao_charge_in_the_clean_stack": -1.08}, {"atom": "Si174", "bonds_angstrom": {"O283": 1.59, "O241": 1.612, "C156": 1.848, "C161": 1.866}, "bond_angles_degrees": [101.1, 106.4, 106.9, 109.3, 114.9, 117.1], "iao_charge": 1.49, "iao_charge_in_the_clean_stack": 1.29}], "new_bonds_angstrom": {"C162–O283": 1.44, "Si174–O283": 1.59}, "broken_bonds_angstrom": {"C162–Si174": 2.7}, "largest_move_of_a_host_atom_angstrom": {"within 5 Å": 0.6, "beyond": 0.38}, "included_correction_for_periodic_images_eV": 0.0, "near_atoms_angstrom": {"O283": [0.0, 0.0, 0.0], "C162": [0.25, 0.96, -1.04], "Si174": [-0.41, -1.52, -0.2], "Si167": [-1.13, 2.06, -0.46], "Si169": [1.99, 1.31, -0.46], "O241": [-0.7, -1.97, 1.32], "O253": [1.9, 1.31, 1.15], "O238": [-1.35, 1.96, 1.17], "C161": [1.06, -2.36, -0.99], "C156": [-2.02, -1.61, -1.1], "Si147": [0.18, 0.69, -2.93], "Si172": [-3.2, -0.29, -0.52], "O225": [-3.09, -0.11, 1.12], "C151": [-2.78, 1.44, -1.14], "C164": [3.16, -0.04, -1.08], "Si177": [2.79, -1.8, -0.44], "Si219": [-2.71, 1.32, 1.8]}}, "change of HSE06's formation energy in a cell of twice the area, eV": -0.11, "higher_forms_without_the_electronic_search": {"r²SCAN": [{"eV_higher": 0.86, "net_spin_moment_mu_B": 0, "new_bonds_angstrom": {"C162–O283": 1.44, "Si167–O283": 1.59}, "broken_bonds_angstrom": {"C162–Si167": 2.71}}, {"eV_higher": 0.94, "net_spin_moment_mu_B": 0, "new_bonds_angstrom": {"Si147–O283": 1.59, "C162–O283": 1.43}, "broken_bonds_angstrom": {"Si147–C162": 2.91}}, {"eV_higher": 1.13, "net_spin_moment_mu_B": 0, "new_bonds_angstrom": {"C156–O283": 1.44, "Si172–O283": 1.58}, "broken_bonds_angstrom": {"C156–Si172": 2.72}}, {"eV_higher": 5.28, "net_spin_moment_mu_B": 2, "new_bonds_angstrom": {"Si136–O283": 1.91, "Si141–O283": 1.99, "Si150–O283": 1.77, "Si172–O283": 1.82}}]}}, {"charge": "−1", "formation_energy_eV": {"HSE06": 5.38, "HISS": 5.8, "r²SCAN": 4.68}, "in_HSE06": {"net_spin_moment_mu_B": 1, "atoms": [{"atom": "O283", "bonds_angstrom": {"Si172": 1.755, "Si150": 1.77, "Si141": 1.898, "Si136": 1.918}, "bond_angles_degrees": [104.1, 105.9, 106.5, 106.9, 107.3, 124.4], "iao_charge": -0.78}, {"atom": "C165", "bonds_angstrom": {"Si179": 1.862, "Si180": 1.866, "Si172": 2.001, "Si150": 2.004}, "bond_angles_degrees": [102.2, 106.4, 109.6, 109.8, 110.9, 116.9], "iao_charge": -0.95, "iao_charge_in_the_clean_stack": -1.11}], "new_bonds_angstrom": {"Si136–O283": 1.92, "Si141–O283": 1.9, "Si150–O283": 1.77, "Si172–O283": 1.75}, "largest_move_of_a_host_atom_angstrom": {"within 5 Å": 0.18, "beyond": 0.09}, "hirshfeld_spins": {"C165": 0.33, "O283": 0.26, "C131": 0.06}, "hyperfine_couplings_MHz": [{"atom": "C165", "isotope": "C-13", "isotropic": 96.8, "principal_values": [54.2, 55.4, 180.9]}, {"atom": "O283", "isotope": "O-17", "isotropic": -55.4, "principal_values": [-162.0, -2.2, -2.0]}, {"atom": "C131", "isotope": "C-13", "isotropic": 35.2, "principal_values": [26.9, 27.4, 51.2]}, {"atom": "Si150", "isotope": "Si-29", "isotropic": 11.6, "principal_values": [2.1, 16.0, 16.6]}], "localised_orbitals": [{"eV": 1.96, "spin": "down", "filling": 0.0, "share_on_the_near_atoms": 0.8, "largest_shares": {"C165": 0.32, "O283": 0.22, "C131": 0.06}}], "included_correction_for_periodic_images_eV": 0.09, "near_atoms_angstrom": {"C162": [0.17, 0.63, -0.97], "Si174": [-0.25, -1.15, -0.32], "O241": [-0.43, -1.38, 1.32], "Si167": [-1.1, 1.92, -0.39], "Si169": [1.89, 1.17, -0.44], "O253": [1.8, 1.19, 1.19], "O238": [-1.3, 1.81, 1.25], "C156": [-1.88, -1.63, -0.99], "C161": [1.1, -2.3, -0.99], "Si147": [0.16, 0.64, -2.9], "Si172": [-3.16, -0.28, -0.51], "C151": [-2.76, 1.53, -1.04], "C164": [3.17, -0.06, -1.07], "O225": [-3.14, -0.12, 1.17], "Si177": [2.83, -1.83, -0.45], "Si219": [-2.73, 1.3, 1.84], "Si141": [-2.03, -1.54, -2.91], "O283": [-3.37, -0.37, -2.25], "Si136": [-2.87, 1.35, -2.92], "Si180": [4.86, 0.47, -0.45], "C165": [-5.02, -0.81, -1.05], "Si150": [-4.89, -0.8, -3.05], "Si179": [-5.34, -2.57, -0.55]}}, "change of HSE06's formation energy in a cell of twice the area, eV": -0.02}, {"charge": "−2", "formation_energy_eV": {"HSE06": 6.43, "HISS": 7.1, "r²SCAN": 5.46}, "in_HSE06": {"net_spin_moment_mu_B": 0, "atoms": [{"atom": "O283", "bonds_angstrom": {"Si172": 1.766, "Si141": 1.773, "Si150": 1.784, "Si136": 1.787}, "bond_angles_degrees": [108.6, 109.0, 109.6, 109.8, 109.8, 110.1], "iao_charge": -0.91}], "new_bonds_angstrom": {"Si136–O283": 1.79, "Si141–O283": 1.77, "Si150–O283": 1.78, "Si172–O283": 1.77}, "largest_move_of_a_host_atom_angstrom": {"within 5 Å": 0.16, "beyond": 0.08}, "included_correction_for_periodic_images_eV": 0.35, "near_atoms_angstrom": {"C162": [0.15, 0.63, -0.99], "Si174": [-0.28, -1.16, -0.33], "O241": [-0.44, -1.38, 1.32], "Si169": [1.87, 1.17, -0.45], "Si167": [-1.12, 1.91, -0.41], "O253": [1.78, 1.19, 1.18], "O238": [-1.31, 1.79, 1.24], "C156": [-1.9, -1.64, -0.99], "C161": [1.08, -2.3, -0.99], "Si147": [0.19, 0.65, -2.93], "Si172": [-3.24, -0.3, -0.58], "C164": [3.14, -0.06, -1.06], "C151": [-2.79, 1.53, -1.05], "O225": [-3.18, -0.14, 1.13], "Si177": [2.81, -1.83, -0.45], "Si219": [-2.75, 1.27, 1.8], "Si141": [-2.02, -1.49, -2.92], "O283": [-3.23, -0.33, -2.35], "Si136": [-2.83, 1.31, -2.94], "Si150": [-4.85, -0.79, -2.95]}}, "change of HSE06's formation energy in a cell of twice the area, eV": 0.0}], "to_add_to_HSE06's_formation_energies_eV": {"with O from amorphous SiO₂ that is in equilibrium with the element Si": 4.29}, "charges_tried_and_not_held": {"HSE06": {"+1": "a hole lay in the stack's own filled states, wholly or in part"}, "r²SCAN": {"+1": "a hole lay in the stack's own filled states, wholly or in part"}}, "agreement_of_the_functionals": {"formation_energies_of_one_sign": "3 of 3"}, "run_times": ["r²SCAN relaxation in our DFT code, 14 runs (282 to 283 atoms): 48 to 1,146 s each on 16 vCPUs (AMD EPYC, Intel Xeon, Intel Xeon 6975P-C).", "search of the defect's forms with the learned potential PET-MAD, 2 runs (283 atoms): 489 to 575 s each on 16 vCPUs (AMD EPYC).", "r²SCAN single point with a search for lower states in our DFT code, 4 runs (282 to 283 atoms): 100 to 213 s each on 16 vCPUs (AMD EPYC, Intel Xeon).", "r²SCAN rough single points on the proposed forms in our DFT code, 3 runs (283 atoms): 79 to 92 s each on 16 vCPUs (AMD EPYC, Intel Xeon 6975P-C).", "relaxations with a learned potential, and not DFT, 6 runs (283 atoms): 6 to 16 s each on one shared H100.", "r²SCAN relaxation in our DFT code, 5 runs (283 atoms): 10 to 15 s each on one H100.", "HSE06 relaxation in our DFT code, 5 runs (282 to 283 atoms): 221 to 1,412 s each on 16 vCPUs (AMD EPYC, Intel Xeon).", "HSE06 single point with a search for lower states in our DFT code (282 atoms): 29 s on one H200.", "HSE06 single point with a search for lower states in our DFT code, 4 runs (283 atoms): 478 to 596 s each on 32 vCPUs (AMD EPYC).", "HISS single point with a search for lower states in our DFT code, 3 runs (283 atoms): 596 to 988 s each on 32 vCPUs (AMD EPYC, Intel Xeon).", "HISS single point with a search for lower states in our DFT code (282 atoms): 53 s on one H200.", "TASK single point with a search for lower states in our DFT code, 4 runs (282 to 283 atoms): 84 to 197 s each on 16 vCPUs (AMD EPYC).", "HSE06 relaxation in our DFT code (564 atoms): 32 s on one H200.", "HSE06 relaxation in our DFT code, 3 runs (565 atoms): 32 to 61 s each on one H100."]}